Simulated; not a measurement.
{"formula": "Nb3Pb", "space_group": "Pm-3n", "property": "relaxed structure and ground state", "method": {"name": "HSEsol", "program": "dft", "in_general": "The crystal is relaxed with density functional theory in a plane-wave PAW code, using HSEsol, a hybrid of PBEsol with a quarter of exact exchange at short range, with spin. DFT starts from a learned potential's guess (PET-MAD or PET-OMat) where that lies near the starting structure, and from the starting structure too where the guess goes far. A few collinear magnetic orders are tried wherever a moment survives, and the relaxation keeps the starting symmetry unless such an order lowers it. All this is at 0 K, for perfectly ordered crystals, without zero-point energy, spin–orbit coupling, a Hubbard U or long-range dispersion forces. Here r²SCAN relaxes each crystal first and searches its magnetic orders. HSEsol then relaxes it again on a coarser k-mesh, and its energy is corrected to the usual mesh by the change that r²SCAN shows between the two. In HSE06, where we tested it, that leaves an error of about 2 meV per atom in an insulator, and up to 20 in a metal. Where both functionals give a crystal no moments and a gap of over 0.15 eV, and r²SCAN shows that the coarser mesh displaces its structure, that is corrected in the same way.", "caveats": ["HSEsol keeps HSE06's screening length, which HSE06's authors chose partly by its agreement with 13 solids' measured band gaps."]}, "notes": ["HSEsol began from r²SCAN's result, and ran on a coarser k-mesh. Its energy is corrected to the usual mesh by the change that r²SCAN shows between the two, which in a metal leaves it uncertain by 5 to 20 meV per atom."], "structure": {"cell": {"a": 5.289}, "sites": [["Nb", "6c", 0.25, 0, 0.5], ["Pb", "2a", 0, 0, 0]], "relaxed_in": "HSEsol", "starting_structure": "a measured one from the Crystallography Open Database", "before_relaxation": {"space_group": "Pm-3n", "cell": {"a": 5.27}, "sites": [["Nb", "6c", 0.25, 0, 0.5], ["Pb", "2a", 0, 0, 0]]}}, "values": {"volume_Å3_per_atom": 18.5, "density_g_per_cm3": 10.91, "formation_energy_eV_per_atom": -0.038, "band_gap_eV": 0.0, "magnetic_order": "ferromagnetic", "net_spin_moment_μB_per_formula_unit": 0.7, "largest_atomic_spin_moment_μB": 0.13}, "measured": ["Measured at an unlisted temperature: a = 5.270 Å (Monatshefte für Chemie 94, 473, 1963; COD 1523834). The relaxed volume is 1.1% larger."], "notes_on_the_results": {"notes": ["Relaxed Nb₃Pb: space group Pm-3n, 8 atoms in the primitive cell, 18.50 Å³ per atom, 10.91 g/cm³", "Neighbours: Nb has 10 Nb (2 at 2.64 and 8 at 3.24 Å) and 4 Pb at 2.96 Å. Pb has 12 Nb at 2.96 Å [icosahedron].", "Formation energy: −0.038 eV per atom, from bcc Nb (space group Im-3m) and fcc Pb (space group Fm-3m).", "Magnetism: ferromagnetic, with a net moment of 0.70 μB per formula unit (μ₀M = 0.111 T). The moments within atomic spheres, whose radii are about 0.4 of each atom's shortest bond and so grow with it, are Nb 0.13 μB. This order is the lowest that a search in r²SCAN found from seven collinear starts.", "r²SCAN had relaxed the crystal to 19.16 Å³ per atom.", "Band gap (HSEsol): none, so it is a metal."]}, "run_times": {"this_calculation": ["r²SCAN single point, 11 runs: from 6 s (8 atoms, 256 k-points, light settings) to 37 s (8 atoms, 686 k-points, spin-polarised) on 4 vCPUs, summing to 3.7 min.", "r²SCAN single point (16 atoms, 128 k-points, spin-polarised, light settings): 11 s on 16 vCPUs (Intel Xeon).", "r²SCAN relaxation, 2 runs (8 atoms, 256 k-points, spin-polarised, 4 steps): 14 to 35 s each on 4 vCPUs.", "HSEsol relaxation (8 atoms, 5×5×5 k-mesh, spin-polarised, 5 steps): 3.8 min on 16 vCPUs (Intel Xeon).", "Together these used 82 vCPU-minutes."]}}